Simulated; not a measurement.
{"formula": "NbVP", "space_group": "Pnma", "property": "dilute substitutional solute", "of": {"solute": "S"}, "method": {"name": "r²SCAN supercell, relaxed in a fixed cell and corrected for its strain", "program": "dft", "known_error": "In pure non-magnetic metals, plain r²SCAN missed 22 measured heats of solution by 0.13 eV on average and up to 0.5, 32 changes of volume by 0.6 Å³ and up to 3.8, with transition metals' the worst, and 18 bindings with a vacancy by 0.07 eV and up to 0.2, and all three heats at saturation were 0.3 to 0.7 eV too high; no compound was checked."}, "notes": ["One atom of S took the place of one of P or Nb or V in a supercell of 48 atoms that repeats every 9.3 Å, and the atoms were relaxed in the fixed cell. Each of three unlike sites was calculated."], "structure": {"cell": {"a": 6.39, "b": 3.403, "c": 7.693}, "sites": [["Nb", "4c", 0.039, 0.25, 0.1679], ["V", "4c", 0.1361, 0.25, 0.5573], ["P", "4c", 0.2604, 0.25, 0.8605]], "relaxed_in": "r²SCAN", "starting_structure": "a calculated one from the Materials Project"}, "values": {"replaces": "P", "heat_of_solution_from_its_element_eV": -1.88, "chemical_potential_of_the_replaced_atom_for_that_heat_from_its_element_eV": -2.75, "heat_of_solution_at_saturation_eV": 0.59, "change_of_volume_Å3_per_solute_atom": -0.8}, "ground_state": {"method": "r²SCAN", "program": "dft", "energy_above_hull_meV_per_atom": 0, "magnetic_order": "none"}, "notes_on_the_results": {"notes": ["Its heat of solution on P is −1.88 eV, counted from orthorhombic S₈ (space group Fddd), so dissolving it gives off heat. That is for the growth of the host that favours the solute most, with a chemical potential, counted from the element at 0 K, of −2.75 eV for P, in equilibrium with solid NbV₂P from Alexandria and solid Nb₃P from the Materials Project. The heat would be 1.69 eV on Nb and 2.46 eV on V, in the growth that favours each. So those differences needn't be site preferences. The S prefers the site of P to that of Nb by 4.54 eV where the host is grown poorest in P, the site of P to that of Nb by 2.01 eV where it is poorest in Nb, and the site of P to that of Nb by 2.83 eV where it is poorest in V. At saturation the heat on P is 0.59 eV, with chemical potentials, counted from the elements at 0 K, of −2.47 eV for S and −2.75 eV for P, in equilibrium with solid NbV₂P from Alexandria, solid VS from the Materials Project and solid Nb₃P from the Materials Project. That heat depends on how stable solid NbV₂P really is, for which only a predicted structure was used. The higher the heat at saturation, the less dissolves.", "With the S on P, relaxing moves the nearest atoms: 4 V by 0.02 Å inwards on average; 5 Nb by 0.02 Å outwards. The S stays on the site, and as nearest neighbours has 4 V at 2.35 to 2.47 Å and 5 Nb at 2.59 to 2.80 Å. By the cell's stress and the host's bulk modulus, each atom of S would shrink the crystal by 0.8 Å³, or 6% of a mean atom's volume. This state has no moments, and no run started with one on the solute.", "On Nb the S would change the volume by +3.6 Å³, ends 0.76 Å off the site, and has 2 V at 2.38 Å, 3 P at 2.39 to 2.82 Å and 2 Nb at 2.58 Å. On V it would change the volume by +4.7 Å³, ends 0.51 Å off the site, and has 4 P at 2.36 to 2.75 Å, 2 V at 2.38 Å and 2 Nb at 2.51 Å.", "No site between the atoms was calculated. Each cell was relaxed again after the S had been pushed 0.3 Å off its place, so that no symmetry could hold it. That gained no more than 0.02 eV. A lower form may still have been missed. Zero-point motion and the entropy of vibrations are left out."]}, "run_times": {"this_property": ["Choice of a supercell: 3 s on 16 vCPUs (AMD EPYC).", "r²SCAN single point, 9 runs: from 11 s (12 atoms, 864 k-points) to 2.2 min (48 atoms, 6×6×6 k-mesh) on 16 vCPUs (AMD EPYC), summing to 9.5 min.", "r²SCAN relaxation in a fixed cell, 9 runs (48 atoms, 3×3×3 k-mesh): from 29 s (4 steps) to 59 s (7 steps) on 16 vCPUs (AMD EPYC), summing to 6.4 min.", "Together these used 4.3 vCPU-hours.", "Its runs, timed or not, include those on the perfect crystal, but not any shared ones behind its elements' energies and its competing phases."]}}